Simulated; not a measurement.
{"formula": "KMnAsCl6", "space_group": "P312", "property": "magnetic ordering temperature, exchange couplings and magnons", "method": {"name": "r²SCAN+U+rVV10 (U = 1.7 eV on Mn) fit to collinear orders' energies, with a classical Monte Carlo", "program": "The DFT code and UppASD 6.0.2", "known_error": "On oxides and fluorides with a U it was mostly too low, and came within a quarter of the measured ordering temperature for 7 of 9 in our first test but only 1 of 11 in a second, where it gave 0.1 to 2 times the measured one, and it was far too high for a ferromagnetic iodide."}, "notes": ["These values belong to the calculated collinear order, which may well not be the real one, and another order would have others.", "The couplings are from the energies of collinear orders, with the relaxed crystal held. 14 runs were made, in cells of up to 36 atoms. The k-meshes have 12 to 32 points.", "The model leaves out anisotropy, which can hold a collinear order against a small gain.", "The Curie–Weiss temperature is much rougher than an ordering temperature, and can have the wrong sign where couplings compete.", "A coupling's neighbours are the number of such pairs that an atom of its first site has, on average.", "With the same couplings, quantum spins S would have mean-field and Curie–Weiss temperatures (S + 1)/S times as large as these classical ones.", "With a U the couplings and magnons may still be too strong. Classical spins order too low, which can hide that in the temperature.", "The remaining notes are on the crystal's structure and ground state.", "In our tests on five chlorides and bromides, the gap in r²SCAN with a U was up to 1.5 eV too narrow.", "r²SCAN+U+rVV10 can choose the wrong magnetic order, or give one to a crystal that really has none."], "caution": "Some of these results are doubtful; see the notes after them.", "structure": {"cell": {"a": 6.531, "c": 6.679}, "sites": [["K", "1a", 0, 0, 0], ["Mn", "1d", "1/3", "2/3", 0.5], ["As", "1f", "2/3", "1/3", 0.5], ["Cl", "6l", 0.3725, 0.0036, 0.7159]], "relaxed_in": "r²SCAN+U+rVV10 (U = 1.7 eV on Mn)", "starting_structure": "a calculated one from the Alexandria database"}, "values": {"neel_temperature_K": null, "mean_field_temperature_K": null, "curie_weiss_temperature_K": -2.4, "model_keeps_the_order": false, "magnon_bandwidth_meV": null, "mean_spins_with_what_they_induce_μB": {"Mn": 5.0}, "chief_couplings": [{"pair": "Mn–Mn", "distance_Å": 6.53, "neighbours": 6, "spins": "67% opposed", "J_meV": -0.09}, {"pair": "Mn–Mn", "distance_Å": 6.68, "neighbours": 2, "spins": "parallel", "J_meV": -0.01}, {"pair": "Mn–Mn", "distance_Å": 9.34, "neighbours": 6, "spins": "67% opposed", "J_meV": -0.01}]}, "ground_state": {"method": "r²SCAN+U+rVV10", "program": "dft", "energy_above_hull_meV_per_atom": 57, "magnetic_order": "antiferromagnetic", "kind_of_order_is_decided_in_this_method": false}, "notes_on_the_results": {"notes": ["They are fitted to E = −Σ J e·e over pairs of unit vectors, so a positive J favours parallel spins. There are 4 couplings, out to 9.3 Å, which take in those of longer bonds. Of the couplings, 1 is too small to tell from none, and taken as none. The fit misses the energies by 0.01 meV per spin, where those energies span 0.41 meV per spin.", "All of one atom's couplings add up to: Mn +0.17 meV. In such a sum each counts as positive where it favours this order. In the model, parallel spins lie 0.39 meV per spin above this order, with the structure held.", "Cooled in UppASD, the model ends in a spiral or canted state, 0.07 meV per spin below this order. That gain is 45.5% of the cooled state's energy. In that state the Mn–Mn pairs at 6.53 Å that are parallel in this order have a mean cosine of −0.50, and the Mn–Mn pairs at 6.53 Å that are opposed in this order have a mean cosine of −0.50.", "In a classical Monte Carlo (UppASD) the cooled state orders at 0.63 K, against 1.2 K in mean field. Since that state isn't the collinear order that was calculated, neither of its temperatures is given as a value.", "The remaining notes are on the crystal's structure and ground state.", "The magnetic order is undecided, since the lowest states are too close to rank with confidence.", "The gap depends on the order: in r²SCAN+U+rVV10 and on the same k-points, another state, with a net moment of 5.0 μB per formula unit, has a gap that is 0.05 eV narrower."]}, "run_times": {"this_property": ["r²SCAN+U+rVV10 single point, 4 runs (18 atoms, spin-polarised): from 26 s (32 k-points) to 36 s (18 k-points) on 4 vCPUs (Intel Xeon), summing to 2.2 min.", "r²SCAN+U+rVV10 single point, 10 runs (spin-polarised): from 6 s (18 atoms, 24 k-points) to 31 s (36 atoms, 12 k-points) on 16 vCPUs, summing to 2.8 min.", "UppASD, classical Heisenberg Monte Carlo temperature scan with the model's ground state (2 spins and 14 couplings per cell, supercells of some thousands of spins): 33 s on 16 vCPUs (AMD EPYC).", "Together these used 62 vCPU-minutes."]}}